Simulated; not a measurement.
{"formula": "K2Hg3V2O8(OH)2", "space_group": "C2/m", "property": "relaxed structure and formation energy", "method": {"name": "r²SCAN", "program": "dft", "known_error": "On oxides and halides in our tests, it missed measured formation enthalpies by 0.07 eV per atom and volumes by 1% on average. Its competing phases and elements may have used any of our builds. Put on one zero, their energies agreed within 0.13 meV per atom in nine of ten, but about one magnetic run in fifty ended in another state."}, "notes": ["The values with spin–orbit coupling rest on a further run, with no atom moved. All the others leave it out.", "The hull is built from a list of measured and predicted phases of these elements, in the same method. Most of those were relaxed by a learned potential and then loosely by DFT, which in a few left the potential's cell as it was.", "In our tests the cohesive energies of 22 transition metals missed by 0.4 eV per atom on average, and a compound carries its elements' errors in proportion.", "A label such as Hg1 counts that element's sites, in the structure's order.", "Our list of phases has no other structure of this formula, so none was compared.", "In our tests on thirteen oxides of pentavalent V, the gap in r²SCAN was from 13% narrower than the measured one to 30% wider, and more often wider."], "values": {"formation_energy_eV_per_atom": -1.603, "energy_above_hull_meV_per_atom": 27, "cohesive_energy_eV_per_atom": 4.0, "band_gap_eV": 2.47, "gap_is_direct": true, "least_direct_gap_eV": 2.47, "density_g_per_cm3": 5.43, "volume_Å3_per_atom": 15.2, "magnetic_order": "none", "formation_energy_with_spin_orbit_eV_per_atom": -1.602, "band_gap_with_spin_orbit_eV": 2.43, "least_direct_gap_with_spin_orbit_eV": 2.43, "dimensions_of_bonding": 3, "is_polar": false, "nearest_neighbours_Å": {"O–H": 1.0, "V–O": 1.67, "Hg–O": 2.0, "K–O": 2.71}, "neighbours": {"K": "7 O at 2.71 to 3.25 Å [1 more O at 3.54 Å]", "Hg1": "2 O at 2.00 Å (180° apart) [4 more O at 2.97 Å]", "Hg2": "6 O (2 at 2.08, 2 at 2.52 and 2 at 2.73 Å, the nearest two 178° apart)", "V": "4 O (2 at 1.67 and 2 at 1.78 Å) [VO₄ tetrahedron, angles 105 to 114°]", "O1": "1 H at 1.00 Å and 3 Hg (1 at 2.00 and 2 at 2.52 Å)", "O2": "1 H at 1.61 Å (bonded to another atom), 1 V at 1.67 Å and 2 K at 2.71 and 3.02 Å", "O3": "1 V at 1.67 Å, 2 Hg at 2.73 Å and 1 K at 2.81 Å", "O4": "1 V at 1.78 Å, 1 Hg at 2.08 Å (V–O–Hg 121°) and 2 K at 2.77 and 3.25 Å", "H": "1 O at 1.00 Å, facing 1 O at 1.61 Å (O–H···O 176°)"}, "shortest_distances_of_other_pairs_Å": {"Hg–Hg": 3.02, "Hg–V": 3.36, "K–V": 3.37, "K–Hg": 3.74}, "lowest_mixture_of_other_formulas": [{"formula": "KVO3", "space_group": "Pbcm", "share_of_atoms": 0.526, "formation_energy_eV_per_atom": -2.543, "structure_is_from": "the Materials Project"}, {"formula": "HgO", "space_group": "Pnma", "share_of_atoms": 0.316, "formation_energy_eV_per_atom": -0.403, "structure_is_from": "the Materials Project"}, {"formula": "H2O", "space_group": "Cmc2_1", "share_of_atoms": 0.158, "formation_energy_eV_per_atom": -1.045, "structure_is_from": "the Materials Project"}], "energy_above_that_mixture_meV_per_atom": 27}, "structure": {"cell": {"a": 14.53, "b": 7, "c": 5.721, "beta": 97.01}, "sites": [["K", "4i", 0.2399, 0, 0.3243], ["Hg", "2a", 0, 0, 0], ["Hg", "4h", 0, 0.2845, 0.5], ["V", "4i", 0.3657, 0, 0.8604], ["O", "4i", 0.0722, 0, 0.7234], ["O", "4i", 0.2506, 0, 0.8544], ["O", "4i", 0.4111, 0, 0.1433], ["O", "8j", 0.1088, 0.29, 0.2943], ["H", "4i", 0.1397, 0, 0.7809]], "relaxed_in": "r²SCAN", "before_relaxation": {"source": "a calculated one from the Open Quantum Materials Database", "space_group": "C2/m", "cell": {"a": 14.981, "b": 6.579, "c": 5.628, "beta": 103.8}, "sites": [["K", "4i", 0.2394, 0, 0.3165], ["Hg", "2a", 0, 0, 0], ["Hg", "4h", 0, 0.2786, 0.5], ["V", "4i", 0.3637, 0, 0.8868], ["O", "4i", 0.0734, 0, 0.7259], ["O", "4i", 0.2463, 0, 0.8296], ["O", "4i", 0.4053, 0, 0.2049], ["O", "8j", 0.1054, 0.2824, 0.2535], ["H", "4i", 0.1439, 0, 0.7816]]}}, "notes_on_the_results": {"notes": ["DFT reaches this structure both by itself and after a learned potential has taken the relaxation's first steps. No distortion of lower symmetry was looked for, except any that an order of spins or orbitals brings, so the crystal may be unstable against one.", "Through its 2 O, Hg1 shares corners with 4 Hg (Hg–O–Hg 100°). Through its 6 O, Hg2 shares edges with 2 Hg, and corners with 2 Hg (Hg–O–Hg 100°) and 4 V. Through its 4 O, V shares corners with 4 Hg. That count leaves out K.", "The formation energy is relative to bcc K, solid Hg, bcc V, O₂ molecules and H₂ molecules.", "No moments survive from a start with parallel spins.", "The band gap is direct, at a point near k = (0.91, 0, 0.26). The conduction bands are as low at the zone-boundary point k = (1, 0, 0), to within 0.01 eV. Here k is in the reciprocal axes of the conventional cell."]}, "run_times": {"relaxation_and_ground_state": ["The learned potential PET-OMat, first guess at the structure, which DFT may not use (19 atoms): 10 s on 4 vCPUs (Intel Xeon).", "r²SCAN single point, 3 runs (19 atoms): from 10 s (24 k-points) to 36 s (48 k-points, spin-polarised) on 4 vCPUs (Intel Xeon), summing to 75 s.", "r²SCAN single point (19 atoms, 144 k-points): 16 s on 16 vCPUs (Intel Xeon).", "r²SCAN relaxation, 2 runs (19 atoms): 7 s (24 k-points, 2 steps) and 9 s (32 k-points, 9 steps) on 16 vCPUs (Intel Xeon).", "r²SCAN relaxation (19 atoms, 24 k-points, 9 steps): 24 s on 4 vCPUs (Intel Xeon).", "r²SCAN single point with band energies (19 atoms, 32 k-points, bands at 77 k-points): 13 s on 16 vCPUs (Intel Xeon).", "r²SCAN single point with band energies, 2 runs (19 atoms, 32 k-points): 17 s (bands at 20 k-points) and 21 s (bands at 28 k-points) on 4 vCPUs (Intel Xeon).", "r²SCAN+SOC single point with band energies (19 atoms, 24 k-points, bands at 13 k-points): 23 s on 16 vCPUs (Intel Xeon).", "Together these used 28 vCPU-minutes."]}}